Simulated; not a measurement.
{"step": "Ti(CH3)2Cp2* → Ti(CH3)2(Cp)* + (Cp)*", "covered_by": "(Cp)*, 5 in the cell, or 2.8 a nm²", "abbreviations": {"Cp": "cyclopentadienyl, C5H5"}, "face": "C54-TiSi₂(111)", "about": "Part of a network of reactions for the thermal atomic layer deposition of TiSi2 on itself. The slab was cut from the crystal at rev-vdW-DF2's lattice (a = 4.805, b = 8.267, c = 8.541 Å), and is 6.9 Å thick, with its lowest 42% of atoms held and Si outermost. In rev-vdW-DF2 it had the lowest surface energy of 26 endings of 9 low-index faces that aren't polar, each in its smallest cell, at chemical potentials midway between those of the film's equilibria with its two neighbouring solids. In rev-vdW-DF2's tests of this slab with Cl, CO and an adatom, a finer k-mesh than the energies' moved an energy of adsorption by up to 0.01 eV (1.1%), a wider cell (where the site was the same) by 0.006 eV (0.5%), and more held layers by 0.04 eV (3.5%), where the percentages are of those energies' mean size. The film is taken to be this form of the crystal, though it may grow in another, or be amorphous.", "method": "Plane-wave PAW DFT in our DFT code. rev-vdW-DF2 made the structures and vibrations, from starts that learned potentials proposed, and r²SCAN+rVV10, optB88-vdW and RPBE are single points on those structures. optB88-vdW is close kin to rev-vdW-DF2, so their agreement shows little. RPBE has no dispersion, so it binds large fragments too weakly, to the slab and to each other. A star marks what is adsorbed. Energies are electronic, with no zero-point energy unless they say so. PET-MAD ran with D3 dispersion. The slab is Ti32Si64, with its lowest 40 atoms held, in a cell of 1.82 nm² by 27.5 Å, with a dipole correction. Its k-mesh is 2×2 shifted for structures and 2×2 shifted for energies, which are extrapolated from a Gaussian smearing of 0.2 eV. Each energy had a search for lower electronic states. rev-vdW-DF2's also tested for a magnet, and the other methods have spin only where it found one. In a bond or a structure the slab's atoms are marked (s) and the layer's (l), and z is from the slab's highest atom under the layer alone. Atoms count as bonded within 1.22 times the sum of their covalent radii plus 0.1 Å, and hollows of different stacking aren't told apart. Wavenumbers are with the slab held still, so by the reduced mass the stretch of a bond to one of its atoms is too low, by up to about half where that atom is much the lighter. The layer is held still too, so the stretch of a heavy atom's bond to one of its light atoms can be several times too low. The layer's copies are spectators, and whatever the equation names is added to them. Every structure has that same count, which stay whole on the slab but are arranged anew, and its energy is taken against the layer alone, as its own search arranged it, which needn't be the lowest way. What is added can squeeze the spectators into the rest of a small cell, which can cost more than on a wide face at this coverage. Only a metal atom that is added, bare or in a complex, may bond to spectators, and not if one of its ligands is their like. Any other bond to one counts as another species, and so as another step. Whether such a layer would form, or last at a process's temperature, isn't tested here. Each reactant and product is at its lowest found, in a cell of its own with the whole layer. But Ti(CH3)2Cp2* was sought by landing the free molecule, so a lower form may lie behind a barrier. A path may pass through such a form, and the values still count from the given one.", "the_layer_alone_in_rev-vdW-DF2": {"copies_by_their_bonds": {"C to 1 Si": 5}}, "search": "The learned potential PET-MAD began 32 scans, tried tops in 144 further arrangements of the spectators, and refined the lowest. DFT tried 4 of its lowest paths, and a lower one may exist. Moves between sites, of the spectators too, are taken to be faster than the step.", "known_errors": ["Against 15 barriers of small molecules on Ru, Rh, Ir and NiAl, derived from measurements (three are those of functionals that match molecular beams, one of them RPBE), the mean absolute error was 0.41 eV (46% of the mean size) in rev-vdW-DF2, 0.50 (55%) in r²SCAN+rVV10, 0.35 (39%) in optB88-vdW and 0.16 (18%) in RPBE. On average rev-vdW-DF2 put the 7 from the gas 0.56 eV (77%) too low, the 5 splittings on the surface 0.29 eV (31%) too low and the 3 recombinations 0.28 eV (22%) too high. In rev-vdW-DF2, 29 differences between them of over 0.2 eV (0.87 on average) were 58% off, and 86% had the right sign. So rev-vdW-DF2 missed our pass mark (0.2 eV and 25%, with differences under 50% off and 85% right in sign). RPBE met it. Trends between faces are barely tested. No measured case had a halogen, a precursor or a large ligand, or was on Mo or a silicide.", "In all 26 whole reactions that were checked against tabulated enthalpies (of metal halides, carbonyls and RuO₄), all four methods put the way from the gaseous precursor to the film too far uphill, by a mean 1.6 to 1.9 eV a molecule (47% to 57% of the mean size). Their spread doesn't show this error, and how it's shared among the steps is unknown.", "That check is of clean faces. Among spectators only two values were checked, water's binding among O on Ru and CO's barrier to burning among O on Rh (with 0.44 of a layer, against the measured 0.5), and the mean absolute error was 0.18 eV (20% of the mean size) in rev-vdW-DF2, 0.33 (37%) in r²SCAN+rVV10, 0.18 (21%) in optB88-vdW and 0.27 (30%) in RPBE. These are too few for a pass.", "A lower arrangement may exist. A fragment that is no step's reactant has seldom had such a start.", "Of 161 random states and tops on covered faces, a search twice as long from another seed found one lower by over 0.1 eV for 29 (18%), by 1.12 eV at most, and only a higher one for 25. It found one for 1 of the 2 that had none.", "In 14 random cases with no spin in the narrower cells, VASP's r²SCAN+rVV10 gave the saddles' heights over their two ends within 0.008 eV of this program's on average (1.0% of their mean size), and 0.04 eV at worst."], "outcome": "The top is a saddle that was converged on DFT's forces, with a negative curvature along its mode. DFT relaxations from its two sides gave the structures before and after it. Those could stop at 0.05 eV/Å, so either may be a shelf and no true minimum.", "top_above_the_reactants_eV": {"covered": {"rev-vdW-DF2": 2.18, "r²SCAN+rVV10": 2.22, "optB88-vdW": 2.15, "RPBE": 2.79, "range": "0.64 eV, 27% of their mean size (0.07 eV without RPBE)"}, "clean": {"rev-vdW-DF2": 1.14, "r²SCAN+rVV10": 1.2, "optB88-vdW": 1.14, "RPBE": 1.54}}, "top_above_the_free_molecule_eV": {"covered": {"rev-vdW-DF2": 1.43, "r²SCAN+rVV10": 1.37, "optB88-vdW": 1.19, "RPBE": 3.63, "range": "2.44 eV, 128% of their mean size (0.24 eV without RPBE)", "signs": "agree"}, "clean": {"rev-vdW-DF2": 0.47, "r²SCAN+rVV10": 0.5, "optB88-vdW": 0.33, "RPBE": 1.91}}, "rise_of_the_top_from_the_clean_face_eV": {"rev-vdW-DF2": 0.96, "r²SCAN+rVV10": 0.87, "optB88-vdW": 0.86, "RPBE": 1.72, "range": "0.86 eV, 78% of their mean size (0.10 eV without RPBE)", "signs": "agree"}, "rates": {"about": "By transition-state theory, at kT/h over the highest in free energy of the top and the two sides, with no tunnelling, diffusion or count of equivalent paths. Where two fragments meet, a constant is per site, and is to be multiplied by both coverages. The adsorbate's atoms vibrate harmonically on a rigid slab, with imaginary modes and those under 50 cm⁻¹ raised to that, which understates the entropy of what is loosely bound. They leave out the layer's own vibrations and the entropy of its arrangements. The products apart have no energy here, so no rise to them is counted.", "°C": [200, 300, 400], "forward": {"rev-vdW-DF2_zero_point_change_to_the_top_eV": -0.06, "rev-vdW-DF2_prefactor_over_the_top_at_300_°C_per_s": "1.2e+12", "log10_rate_constant_per_s": {"rev-vdW-DF2": [-10.6, -6.6, -3.8], "r²SCAN+rVV10": [-11.0, -6.9, -4.0], "optB88-vdW": [-10.3, -6.3, -3.5], "RPBE": [-17.0, -11.9, -8.3], "range": [6.7, 5.6, 4.8], "range_without_RPBE": [0.7, 0.6, 0.5]}}, "from_the_gas": {"about": "Of an ideal gas that is trapped at every collision, and then either leaves or takes this step, on 15 sites a nm². It assumes a free way to where the path begins, which may be a ready hole in the layer, so the real chance may be orders of magnitude lower.", "collisions_per_site_and_s_at_10_Pa": [5600.0, 5100.0, 4700.0], "log10_chance_per_collision_if_the_way_in_is_free": {"rev-vdW-DF2": [-20.5, -17.7, -15.7], "r²SCAN+rVV10": [-19.8, -17.1, -15.2], "optB88-vdW": [-17.9, -15.6, -13.9], "RPBE": [-43.9, -37.0, -32.1], "range": [26.0, 21.4, 18.2], "range_without_RPBE": [2.6, 2.1, 1.8]}}}, "in_rev-vdW-DF2": {"apart": {"Ti(CH3)2Cp2*": "it lies clear of the slab"}, "along_the_path": {"before": {"eV_against_the_top_on_the_structures_mesh": -2.12, "parting_Ti1–C26_Å": 2.41, "bonded": "it lies clear of the slab"}, "top": {"eV_against_the_top_on_the_structures_mesh": 0.0, "parting_Ti1–C26_Å": 3.3, "bonded": "Ti to 1 Si; C to 1 Si"}, "after": {"eV_against_the_top_on_the_structures_mesh": -0.19, "parting_Ti1–C26_Å": 4.81, "bonded": "Ti to 1 Si; C to 1 Si"}}, "at_the_top": {"bonds_to_the_slab_Å": {"Ti1–Si(s)": [2.85], "C24–Si(s)": [2.01]}, "own_bonds_Å": {"Ti1–C2": 2.06, "Ti1–C6": 2.1, "Ti1–C10": 2.4, "Ti1–C12": 2.38, "C10–C12": 1.42, "Ti1–C14": 2.36, "C12–C14": 1.42, "Ti1–C16": 2.38, "C14–C16": 1.42, "Ti1–C18": 2.39, "C10–C18": 1.42, "C16–C18": 1.42, "C20–C22": 1.37, "C22–C24": 1.47, "C24–C26": 1.48, "C20–C28": 1.44, "C26–C28": 1.37}, "bader_charge_e": -0.18, "bader_charges_e": {"Ti1": 1.67, "C2": -0.41, "C6": -0.41, "C10": -0.11, "C12": -0.14, "C14": -0.17, "C16": -0.14, "C18": -0.11, "C20": -0.06, "C22": -0.07, "C24": -0.51, "C26": -0.1, "C28": -0.04}, "work_function_eV": {"the_layer_alone": 4.34, "with_it": 3.95}, "wavenumbers_cm-1": "21i 58 70 72 80 89 95 106 112 124 137 174 192 208 218 256 267 273 280 297 352 456 494 515 537 562 580 592 595 621 639 701 741 784 809 811 815 816 831 835 883 888 891 905 906 973 986 1010 1019 1032 1053 1068 1072 1090 1105 1108 1135 1200 1251 1280 1353 1363 1365 1372 1374 1375 1381 1413 1430 1433 1516 2902 2913 2989 3007 3018 3027 3057 3067 3099 3123 3127 3135 3139 3147 3151 3159", "to_the_nearest_spectators_Å": ["H13–H(l) 1.99", "H15–H(l) 2.08", "H9–H(l) 2.09"], "structure_Å": "Ti1 0.00 0.00 2.78; C2 -0.27 2.04 2.87; H3 -1.20 2.39 2.39; H4 -0.23 2.44 3.90; H5 0.59 2.41 2.29; C6 1.72 0.03 3.98; H7 1.75 0.95 4.59; H8 1.93 -0.84 4.61; H9 2.50 0.10 3.20; C10 -1.83 0.20 4.31; H11 -2.09 1.16 4.75; C12 -2.34 -0.32 3.09; H13 -3.02 0.18 2.41; C14 -1.75 -1.58 2.88; H15 -1.91 -2.20 2.00; C16 -0.88 -1.86 3.96; H17 -0.26 -2.75 4.08; C18 -0.93 -0.76 4.85; H19 -0.36 -0.65 5.77; C20 2.15 -4.46 3.62; H21 2.57 -5.09 4.40; C22 1.05 -4.76 2.84; H23 0.42 -5.64 2.91; C24 0.85 -3.66 1.88; H25 -0.19 -3.30 1.83; C26 1.87 -2.66 2.22; H27 2.04 -1.74 1.66; C28 2.65 -3.16 3.23; H29 3.51 -2.67 3.69; Si(s) 0.56 0.49 0.03; Si(s) 1.05 -4.11 -0.07; H(l) -3.35 1.96 1.57; H(l) -3.36 -3.68 1.80; H(l) 3.34 1.88 2.50"}}, "notes": ["In RPBE the reactant lies above the free molecule at this structure, so barriers and rates from that state mean little there."], "run_times": ["a search for a fragment's layers with the learned potential PET-MAD (216 atoms): 9,488 s on 16 vCPUs (AMD EPYC).", "anneals by molecular dynamics, and relaxations with a learned potential, and not DFT (146 atoms): 116 s on one shared H100.", "relaxations with a learned potential, and not DFT (146 atoms): 2 s on one shared H100.", "rev-vdW-DF2 relaxation of a slab in our DFT code, 4 runs (146 atoms): 328 to 700 s each on 16 vCPUs (AMD EPYC).", "rev-vdW-DF2 single point on a slab in our DFT code, with a search for lower electronic states, 4 runs (146 to 175 atoms): 39 to 496 s each on 16 vCPUs (AMD EPYC, Intel Xeon).", "a search for a fragment's poses with the learned potential PET-MAD (125 atoms): 930 s on 16 vCPUs (AMD EPYC).", "a search for a step's saddles with the learned potential PET-MAD, 2 runs (125 to 175 atoms): 2,560 to 9,665 s each on 16 vCPUs (AMD EPYC, Intel Xeon).", "a search for a fragment's poses among spectators with the learned potential PET-MAD (175 atoms): 1,884 s on 16 vCPUs (Intel Xeon).", "rev-vdW-DF2 search for a saddle and its ends in our DFT code, with the learned potential PET-MAD choosing the steps (175 atoms): 4,954 s on 16 vCPUs (AMD EPYC).", "r²SCAN+rVV10 single point on a slab in our DFT code, with a search for lower electronic states, 2 runs (146 to 175 atoms): 114 to 128 s each on 16 vCPUs (AMD EPYC).", "optB88-vdW single point on a slab in our DFT code, with a search for lower electronic states, 2 runs (146 to 175 atoms): 109 to 141 s each on 16 vCPUs (Intel Xeon).", "RPBE single point on a slab in our DFT code, with a search for lower electronic states, 2 runs (146 to 175 atoms): 31 to 46 s each on 16 vCPUs (AMD EPYC).", "rev-vdW-DF2 force constants of an adsorbate by finite differences in our DFT code, 5 runs (175 atoms): 1,157 to 2,091 s each on 16 vCPUs (AMD EPYC, Intel Xeon)."]}